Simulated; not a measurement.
{"step": "AlCl3* → AlCl2* + Cl*", "covered_by": "I*, 9 in the cell, or 6.6 a nm²", "face": "γ-TiAl(110)", "about": "Part of a network of reactions for the thermal atomic layer deposition of TiAl on itself. The slab was cut from the crystal at rev-vdW-DF2's lattice (a = 2.808, c = 4.064 Å), and is 8.4 Å thick, with its lowest 57% of atoms held and Al outermost. Its indices are those of the usual four-atom cell, whose a is √2 times that one. In rev-vdW-DF2 it had the lowest surface energy, by only 1 to 3%, of 8 endings of 5 low-index faces that aren't polar, each in its smallest cell, at chemical potentials midway between those of the film's equilibria with its two neighbouring solids. In rev-vdW-DF2's tests of this slab with Cl, CO and an adatom, a finer k-mesh than the energies' moved an energy of adsorption by up to 0.02 eV (1.3%), a wider cell (where the site was the same) by 0.02 eV (1.4%), and more held layers by 0.09 eV (6.0%), where the percentages are of those energies' mean size. The film is taken to be this form of the crystal, though it may grow in another, or be amorphous. The clean slab has no moment in rev-vdW-DF2, but r²SCAN+rVV10 has a magnetic state that is 5 meV an atom lower, which isn't used.", "method": "Plane-wave PAW DFT in our DFT code. rev-vdW-DF2 made the structures and vibrations, from starts that learned potentials proposed, and r²SCAN+rVV10, optB88-vdW and RPBE are single points on those structures. optB88-vdW is close kin to rev-vdW-DF2, so their agreement shows little. RPBE has no dispersion, so it binds large fragments too weakly, to the slab and to each other. A star marks what is adsorbed. Energies are electronic, with no zero-point energy unless they say so. PET-MAD ran with D3 dispersion. The slab is Al48Ti36, with its lowest 48 atoms held, in a cell of 1.37 nm² by 27.5 Å, with a dipole correction. Its k-mesh is 2×2 shifted for structures and 3×3 for energies, which are extrapolated from a Gaussian smearing of 0.2 eV. Each energy had a search for lower electronic states. rev-vdW-DF2's also tested for a magnet, and the other methods have spin only where it found one. In a bond or a structure the slab's atoms are marked (s) and the layer's (l), and z is from the slab's highest atom under the layer alone. Atoms count as bonded within 1.22 times the sum of their covalent radii plus 0.1 Å, and hollows of different stacking aren't told apart. Wavenumbers are with the slab held still, so by the reduced mass the stretch of a bond to one of its atoms is too low, by up to about half where that atom is much the lighter. The layer is held still too, so the stretch of a heavy atom's bond to one of its light atoms can be several times too low. The layer's copies are spectators, and whatever the equation names is added to them. Every structure has that same count, which stay whole on the slab but are arranged anew, and its energy is taken against the layer alone, as its own search arranged it, which needn't be the lowest way. What is added can squeeze the spectators into the rest of a small cell, which can cost more than on a wide face at this coverage. Only a metal atom that is added, bare or in a complex, may bond to spectators, and not if one of its ligands is their like. Any other bond to one counts as another species, and so as another step. Whether such a layer would form, or last at a process's temperature, isn't tested here. Each reactant and product is at its lowest found, in a cell of its own with the whole layer. But AlCl3* was sought by landing the free molecule, so a lower form may lie behind a barrier. A path may pass through such a form, and the values still count from the given one.", "the_layer_alone_in_rev-vdW-DF2": {"copies_by_their_bonds": {"I to 2 Al": 5, "I to 1 Al": 2, "I to 2 Al and 2 Ti": 1, "I to 1 Al and 2 Ti": 1}, "it_rebuilds_the_face": "It moves atoms of the slab by up to about 1.4 Å."}, "search": "The learned potential PET-MAD began 18 scans and 40 guesses with the bonds half made, tried tops in 64 further arrangements of the spectators, and refined the lowest. Another search began from a low pose of AlCl3* that DFT had relaxed, and DFT also tried pulling that apart. DFT tried only the lowest few paths, and a lower one may exist. Moves between sites, of the spectators too, are taken to be faster than the step.", "known_errors": ["Against 15 barriers of small molecules on Ru, Rh, Ir and NiAl, derived from measurements (three are those of functionals that match molecular beams, one of them RPBE), the mean absolute error was 0.41 eV (46% of the mean size) in rev-vdW-DF2, 0.50 (55%) in r²SCAN+rVV10, 0.35 (39%) in optB88-vdW and 0.16 (18%) in RPBE. On average rev-vdW-DF2 put the 7 from the gas 0.56 eV (77%) too low, the 5 splittings on the surface 0.29 eV (31%) too low and the 3 recombinations 0.28 eV (22%) too high. In rev-vdW-DF2, 29 differences between them of over 0.2 eV (0.87 on average) were 58% off, and 86% had the right sign. So rev-vdW-DF2 missed our pass mark (0.2 eV and 25%, with differences under 50% off and 85% right in sign). RPBE met it. Trends between faces are barely tested. No measured case had a halogen, a precursor or a large ligand, or was on Mo or a silicide.", "In all 26 whole reactions that were checked against tabulated enthalpies (of metal halides, carbonyls and RuO₄), all four methods put the way from the gaseous precursor to the film too far uphill, by a mean 1.6 to 1.9 eV a molecule (47% to 57% of the mean size). Their spread doesn't show this error, and how it's shared among the steps is unknown.", "That check is of clean faces. Among spectators only two values were checked, water's binding among O on Ru and CO's barrier to burning among O on Rh (with 0.44 of a layer, against the measured 0.5), and the mean absolute error was 0.18 eV (20% of the mean size) in rev-vdW-DF2, 0.33 (37%) in r²SCAN+rVV10, 0.18 (21%) in optB88-vdW and 0.27 (30%) in RPBE. These are too few for a pass.", "A lower arrangement may exist. A fragment that is no step's reactant has seldom had such a start.", "Of 161 random states and tops on covered faces, a search twice as long from another seed found one lower by over 0.1 eV for 29 (18%), by 1.12 eV at most, and only a higher one for 25. It found one for 1 of the 2 that had none.", "In 14 random cases with no spin in the narrower cells, VASP's r²SCAN+rVV10 gave the saddles' heights over their two ends within 0.008 eV of this program's on average (1.0% of their mean size), and 0.04 eV at worst."], "outcome": "The top is a saddle that was converged on DFT's forces, with a negative curvature along its mode. DFT relaxations from its two sides gave the structures before and after it. Those could stop at 0.05 eV/Å, so either may be a shelf and no true minimum.", "top_above_the_reactants_eV": {"covered": {"rev-vdW-DF2": 0.87, "r²SCAN+rVV10": 0.93, "optB88-vdW": 0.96, "RPBE": 1.15, "range": "0.28 eV, 29% of their mean size (0.09 eV without RPBE)"}, "clean": {"rev-vdW-DF2": 0.22, "r²SCAN+rVV10": 0.28, "optB88-vdW": 0.23, "RPBE": 0.25}}, "top_above_the_free_molecule_eV": {"covered": {"rev-vdW-DF2": 0.07, "r²SCAN+rVV10": 0.07, "optB88-vdW": 0.05, "RPBE": 1.06, "range": "1.01 eV, 323% of their mean size (0.02 eV without RPBE)", "signs": "agree"}, "clean": {"rev-vdW-DF2": -1.78, "r²SCAN+rVV10": -1.85, "optB88-vdW": -1.76, "RPBE": -0.97}}, "rise_of_the_top_from_the_clean_face_eV": {"rev-vdW-DF2": 1.85, "r²SCAN+rVV10": 1.91, "optB88-vdW": 1.81, "RPBE": 2.03, "range": "0.22 eV, 12% of their mean size (0.10 eV without RPBE)", "signs": "agree"}, "rates": {"about": "By transition-state theory, at kT/h over the highest in free energy of the top and the two sides, with no tunnelling, diffusion or count of equivalent paths. Where two fragments meet, a constant is per site, and is to be multiplied by both coverages. The adsorbate's atoms vibrate harmonically on a rigid slab, with imaginary modes and those under 50 cm⁻¹ raised to that, which understates the entropy of what is loosely bound. They leave out the layer's own vibrations and the entropy of its arrangements. The products apart have no energy here, so no rise to them is counted.", "°C": [200, 300, 400], "forward": {"rev-vdW-DF2_zero_point_change_to_the_top_eV": -0.01, "rev-vdW-DF2_prefactor_over_the_top_at_300_°C_per_s": "4.3e+11", "log10_rate_constant_per_s": {"rev-vdW-DF2": [2.4, 4.0, 5.2], "r²SCAN+rVV10": [1.8, 3.5, 4.7], "optB88-vdW": [1.5, 3.3, 4.5], "RPBE": [-0.5, 1.6, 3.1], "range": [2.9, 2.4, 2.1], "range_without_RPBE": [0.9, 0.7, 0.7]}}, "from_the_gas": {"about": "Of an ideal gas that is trapped at every collision, and then either leaves or takes this step, on 15 sites a nm². It assumes a free way to where the path begins, which may be a ready hole in the layer, so the real chance may be orders of magnitude lower.", "collisions_per_site_and_s_at_10_Pa": [7000.0, 6400.0, 5900.0], "log10_chance_per_collision_if_the_way_in_is_free": {"rev-vdW-DF2": [-5.9, -5.6, -5.3], "r²SCAN+rVV10": [-5.9, -5.6, -5.3], "optB88-vdW": [-5.7, -5.4, -5.2], "RPBE": [-16.4, -14.3, -12.7], "range": [10.7, 8.9, 7.5], "range_without_RPBE": [0.2, 0.2, 0.1]}}}, "in_rev-vdW-DF2": {"apart": {"AlCl3*": "it lies clear of the slab; Al to a spectator's I"}, "along_the_path": {"before": {"eV_against_the_top_on_the_structures_mesh": -0.51, "parting_Al1–Cl2_Å": 2.24, "bonded": "Cl to 1 Al; Al to a spectator's I"}, "top": {"eV_against_the_top_on_the_structures_mesh": 0.0, "parting_Al1–Cl2_Å": 2.41, "bonded": "Cl to 1 Al; Al to a spectator's I (×2)"}, "after": {"eV_against_the_top_on_the_structures_mesh": -0.17, "parting_Al1–Cl2_Å": 3.34, "bonded": "Cl to 1 Al; Al to a spectator's I (×2)"}}, "at_the_top": {"bonds_to_the_slab_Å": {"Cl2–Al(s)": [2.33]}, "own_bonds_Å": {"Al1–Cl2": 2.41, "Al1–Cl3": 2.14, "Al1–Cl4": 2.13}, "bader_charge_e": -0.17, "bader_charges_e": {"Al1": 2.27, "Cl2": -0.87, "Cl3": -0.79, "Cl4": -0.78}, "work_function_eV": {"the_layer_alone": 4.96, "with_it": 5.66}, "wavenumbers_cm-1": "42i 57 68 80 106 133 163 201 233 246 447 504", "to_the_nearest_spectators_Å": ["Al1–I(l) 2.68", "Al1–I(l) 3.03", "Cl2–I(l) 3.21"], "structure_Å": "Al1 0.00 0.00 3.75; Cl2 -0.99 -1.47 2.11; Cl3 1.57 0.72 5.01; Cl4 -1.59 -0.54 5.06; Al(s) -0.76 -1.03 -0.17; I(l) -0.59 2.25 2.42; I(l) 2.32 -1.19 2.21; I(l) -3.67 -1.26 0.37"}}, "notes": ["AlCl3* is bound differently on the clean face (Al to 4 Al and 1 Ti; Cl to 1 Al (×2)), so the two faces' values are of unlike states.", "The two faces' tops are bound in unlike ways, so their difference includes a change of path."], "doubts": ["The barrier to getting through the layer from the gas has no estimate here, and may be what limits this step."], "notes_on_the_results": {"doubts": ["AlCl3*, with the layer, moves an atom of the slab by about 1.46 Å, so it doesn't simply lie on the face as that was cut.", "The top, with the layer, moves an atom of the slab by about 1.54 Å, so it doesn't simply lie on the face as that was cut."]}, "run_times": ["a search for a fragment's layers with the learned potential PET-MAD (98 atoms): 3,513 s on 16 vCPUs (AMD EPYC).", "anneals by molecular dynamics, and relaxations with a learned potential, and not DFT (93 atoms): 128 s on one shared H100.", "relaxations with a learned potential, and not DFT (93 atoms): 2 s on one shared H100.", "rev-vdW-DF2 relaxation of a slab in our DFT code, 5 runs (93 atoms): 62 to 315 s each on 16 vCPUs (AMD EPYC, Intel Xeon).", "rev-vdW-DF2 single point on a slab in our DFT code, with a search for lower electronic states, 4 runs (93 to 97 atoms): 28 to 1,092 s each on 16 vCPUs (AMD EPYC, Intel Xeon).", "a search for a fragment's poses with the learned potential PET-MAD (88 atoms): 583 s on 16 vCPUs (AMD EPYC).", "a search for a step's saddles with the learned potential PET-MAD, 3 runs (88 to 97 atoms): 718 to 2,652 s each on 16 vCPUs (Intel Xeon).", "a search for a fragment's poses among spectators with the learned potential PET-MAD (97 atoms): 1,335 s on 16 vCPUs (AMD EPYC).", "rev-vdW-DF2 search for a saddle and its ends in our DFT code, with the learned potential PET-MAD choosing the steps, 3 runs (97 atoms): 876 to 1,395 s each on 16 vCPUs (Intel Xeon).", "r²SCAN+rVV10 single point on a slab in our DFT code, with a search for lower electronic states, 2 runs (93 to 97 atoms): 187 to 378 s each on 16 vCPUs (AMD EPYC, Intel Xeon).", "optB88-vdW single point on a slab in our DFT code, with a search for lower electronic states, 2 runs (93 to 97 atoms): 78 to 81 s each on 16 vCPUs (AMD EPYC, Intel Xeon).", "RPBE single point on a slab in our DFT code, with a search for lower electronic states, 2 runs (93 to 97 atoms): 47 to 110 s each on 16 vCPUs (AMD EPYC, Intel Xeon).", "rev-vdW-DF2 force constants of an adsorbate by finite differences in our DFT code (97 atoms): 841 s on 16 vCPUs (Intel Xeon)."]}